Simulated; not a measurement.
{"formula": "La3Ag", "space_group": "Imm2", "property": "orbital make-up of the electronic states", "method": {"name": "r²SCAN, with Löwdin's projections of the states", "program": "our DFT code", "known_error": "In our tests on 61 crystals, our DFT code and VASP agreed within 0.05 eV on a centre and 1 point on a share nine times in ten, but another choice of orbitals often changes a share by 10 to 60% of itself, and typically moves a centre by 0.1 eV, or by 0.3 for an early metal's d and 0.7 for a metal's p."}, "notes": ["Our DFT code projects the states on free atoms' orbitals, made orthogonal by Löwdin's method, and our own script averages over energy, so counts and shares are approximate.", "A shell's centre is the mean energy of the middle 80% of its filled states, over all its element's atoms, and its marks are the means around their 10% and 90% points. Its count includes its share of the bonds, so a formally empty shell has one too.", "Energies are from the Fermi level, and states are counted down to −12 eV, or −17 for La 5d. A shell may have gaps between its marks, so its centre is a mean and needn't be a level. Weight in a distant band can pull a mark far out, and the centre too.", "Densities of states are of both spins, and are converged to about 5%, except beside narrow peaks and in dips. Those at the Fermi level are averaged over about 0.1 eV, so beside a steep edge they take in its tail.", "The rest of the states lies in shells that aren't named, such as most elements' outer s, or in no orbital, as between the atoms. Most metals' empty p shells aren't projected on, so their neighbours' counts and shares take in part of that weight.", "The d shell of La is wide enough to take in part of the neighbours' states, so its weight in the filled states and at the Fermi level can be too high.", "The f shell of La is empty in the free atom, so its count is mixed in from other states, and its weight in the filled states and at the Fermi level depends much on the projection."], "caution": "The crystal's structure or ground state is in some doubt; see the notes after the results.", "structure": {"cell": {"a": 3.744, "b": 11.526, "c": 5.941}, "sites": [["La", "2a", 0, 0, 0], ["La", "4d", 0, 0.2105, 0.4109], ["Ag", "2b", 0, 0.5, 0.0581]], "relaxed_in": "r²SCAN", "starting_structure": "a calculated one from the Alexandria database"}, "values": {"filled_shells": {"La 5d": {"electrons_per_atom": 2.3, "centre_eV": -0.94, "lower_mark_eV": -3.0, "upper_mark_eV": -0.2}, "La 4f": {"electrons_per_atom": 0.1, "centre_eV": -0.69, "lower_mark_eV": -3.4, "upper_mark_eV": -0.1}, "Ag 4d": {"electrons_per_atom": 9.7, "centre_eV": -4.95, "lower_mark_eV": -5.1, "upper_mark_eV": -4.8}}, "states_at_the_fermi_level_per_eV_per_atom": 0.94, "mean_states_per_eV_per_atom_in_ranges_from_the_fermi_level": {"−1.5 to 0 eV": 1.24, "−0.3 to 0 eV": 1.42, "0 to 0.3 eV": 0.97, "0 to 1.5 eV": 1.36}, "shares_at_the_fermi_level_percent": {"La 5d": 79, "La 4f": 7, "Ag 4d": 1, "the rest": 13}, "states_at_the_fermi_level_per_eV_per_atom_of_its_element": {"La 5d": 0.98, "La 4f": 0.092, "Ag 4d": 0.051}}, "ground_state": {"method": "r²SCAN", "program": "our DFT code", "energy_above_hull_meV_per_atom": 28, "magnetic_order": "none"}, "notes_on_the_results": {"notes": ["Within 1.5 eV of the Fermi level the density of states, per eV and atom and averaged over about 0.1 eV, is highest (1.96) at the upper end of that range. Within 1.5 eV of the Fermi level it is lowest (0.72) at the lower end of that range.", "The remaining notes are on the crystal's structure and ground state.", "Another structure of this formula, one from Alexandria in space group P4/mmm, lies 7 meV per atom below the crystal."]}, "run_times": {"this_property": ["Our DFT code, r²SCAN single point with density of states (4 atoms, 10×10×10 k-mesh, 18×18×18 k-mesh for the density of states): 57 s on 16 vCPUs (Intel Xeon)."]}}